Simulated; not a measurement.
{"formula": "KPb2IrO6", "space_group": "Pnnm", "property": "magnetic ground state among collinear orders", "method": {"name": "r²SCAN", "program": "The DFT code, and the DFT code for spin–orbit coupling, in r²SCAN's locally collinear form", "known_error": "On oxides and halides that come out as metals without a U in our tests, it told rightly whether a magnet has a net moment or is an antiferromagnet in 25 of 44, and gave moments to 32 of 38 that have no magnetic order. Its competing phases and elements may have used any of our builds. Put on one zero, their energies agreed within 0.13 meV per atom in nine of ten, but about one magnetic run in fifty ended in another state."}, "notes": ["The moments are spins alone, and a site's is that within a sphere whose radius is about 0.4 of its atom's shortest bond. That holds only a third to three quarters of a 4d or 5d ion's spin.", "A label such as O1 counts that element's sites, in the structure's order.", "The values with spin–orbit coupling rest on a further run, with no atom moved and the spins started along c. All the others leave it out.", "Without a U, r²SCAN can turn an insulating oxide or halide with moments into a metal.", "The magnetic orders were compared without spin–orbit coupling, which is strong on Ir, and can change which is lowest.", "r²SCAN can give a metal moments that are too large, or that the real one lacks, and can choose the wrong order."], "caution": "Some of these results are doubtful; see the notes after them.", "structure": {"cell": {"a": 5.674, "b": 6.342, "c": 8.321}, "sites": [["K", "2a", 0, 0, 0], ["Pb", "4f", 0, 0.5, 0.2182], ["Ir", "2b", 0, 0, 0.5], ["O", "4g", 0.2018, 0.3488, 0], ["O", "8h", 0.1402, 0.1752, 0.3356]], "relaxed_in": "r²SCAN", "starting_structure": "a calculated one from the Alexandria database"}, "values": {"magnetic_order": "antiferromagnetic", "kind_of_order_is_decided_in_this_method": true, "net_moment_μB_per_formula_unit": 0.0, "site_moments_μB": {"Ir": [0.61, -0.61], "O1": [0.04, -0.04], "O2": [0.09, -0.09]}, "with_spin_orbit": {"sizes_of_spin_moments_μB": {"Ir": 0.55}}, "without_it_on_the_same_k_points": {"sizes_of_spin_moments_μB": {"Ir": 0.61}}, "list_of_orders": [{"order": "the ground state's order (spins opposed in none of the Ir–Ir pairs at 5.67 Å, half at 5.95 Å and all at 6.34 Å)", "energy_meV_per_magnetic_atom": -14.9}, {"order": "spins opposed in none of the Ir–Ir pairs at 5.67 Å, all at 5.95 Å and none at 6.34 Å", "energy_meV_per_magnetic_atom": -10.7}, {"order": "spins opposed in none of the Ir–Ir pairs at 5.67 Å, half at 5.95 Å and none at 6.34 Å", "energy_meV_per_magnetic_atom": -9.7}, {"order": "spins opposed in all of the Ir–Ir pairs at 5.67 Å, half at 5.95 Å and none at 6.34 Å", "energy_meV_per_magnetic_atom": -7.4}, {"order": "parallel spins", "energy_meV_per_magnetic_atom": 0}]}, "ground_state": {"method": "r²SCAN", "program": "The DFT code, and the DFT code for spin–orbit coupling, in r²SCAN's locally collinear form", "energy_above_hull_meV_per_atom": 31}, "notes_on_the_results": {"notes": ["By their coarse meshes of k-points, the list's energies can be several meV off.", "The crystal's relaxation began in space group P2_1/c with 20 atoms in the primitive cell, and ended within 0.03 Å of the higher symmetry of space group Pnnm.", "Spins are parallel out to 5.67 Å, and opposed in half of the Ir–Ir pairs at 5.95 Å and in all at 6.34 Å. The spins form alternating (011) layers, 5.0 Å apart.", "This is the lowest state found from seven collinear starts. The list's distances and energies, per Ir, are from rougher runs with fewer k-points, on the structure relaxed from parallel spins. With the two compared states relaxed and with the full k-points, this state lies 14.0 meV per Ir below parallel spins. The list leaves out further states, from −5.9 up.", "In its magnetic order, a distortion shifts atoms by up to 0.02 Å, which is averaged out in the structure that is given.", "With the coupling, single spins ended up to 77° from their starting order and axis, so its changes include that.", "With spin–orbit coupling, Ir's spin density can point many ways within each atom, and r²SCAN has no unique form for that. The run with it takes the locally collinear form, which follows the spin's direction at each point. The gap and Ir's spin can depend strongly on that choice, and on the code. The projected form, which is the DFT code's default and takes only the spin along one axis, tends to give narrower gaps, and the multicollinear form wider ones. None is known to be the most accurate.", "The integral of the spin density's size, whatever its direction, is 1.33 μB per formula unit with the coupling and 1.47 without it."]}}